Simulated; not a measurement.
{"material": "amorphous SiO₂/largely crystalline HfO₂ with an oxide layer of 75% Ti and 25% Sr", "family": "dipole layers between amorphous silica and largely crystalline hafnia", "design": {"dopant": "Ti", "codopant": "Sr", "share": 25}, "added_cations_1e14_per_cm2": {"Sr": 1.81, "Ti": 5.44}, "method": "Learned potentials made this structure. NEP89 quenched the two films, and PET-MAD relaxed them, and then, with every mass set to 25 u, melted the middle of the stack at 5000 K, held it at 3200 K for 4.5 ps, cooled it to 1400 K in 9 ps and then to 100 K, and relaxed it. r²SCAN at 500 eV (PAW, Γ point, dipole correction) then relaxed it for up to 12 steps, towards 0.12 eV/Å. Atoms tagged 0 stayed where the potentials put them, and those tagged 2 moved as one body. The undoped stacks' and crystalline oxides' values were calculated beforehand in the DFT code, with the same PAW files. A threshold shift is the vacuum step of a blank, which is the same stack with a layer of HfO₂, less this stack's.", "check_against_measurements": "This method missed its check: for six elements, differences between mean shifts were 0.32 V off, where 0.25 was allowed and predicting no change gives 0.44. That supports a large change's direction, and not its size. The other quantities are unchecked. Measured with Sr alone, in other stacks: the most negative of five caps of unknown dose (Kirsch et al., Applied Physics Letters, 2008), whose shifts were 0.25 to 0.6 V in size (Sivasubramani et al., VLSI Symposium 2007). Measured with Ti alone, in other stacks: about +0.25 V for 1 nm of its oxide (Maeng et al., Applied Physics Letters 96, 082905, 2010).", "limits": "There is no silicon channel, gate metal or fixed charge, and the layer was put at the interface by hand. The potentials have no explicit long-range electrostatics. PET-MAD's energies favour large dipoles more than r²SCAN's do, so it probably exaggerates differences between layers. The slab's free faces can set its gap. The melt's height is fixed by an assumed volume for each oxide, which the added thickness mostly repeats.", "note": "This is one small glass. Its step scatters from glass to glass by 0.6 to 1.2 V, depending on the layer, so only the mean of many is a prediction. A state's shares are as the DFT code divides it among the atoms, and another division would give other shares.", "zero_of_the_shifts": "The blank only adds HfO₂ to HfO₂, which should shift nothing, yet its vacuum step lies 0.26 ± 0.05 V from that of the stack with no layer, for an unknown cause. So the zero of these shifts is unsure by about that much, and those from the blank were mostly more negative than the measured ones.", "threshold_shift_of_all_cells_V": {"mean": -0.443, "standard_error": 0.079, "cells": 128, "mean_from_the_stack_with_no_layer": -0.178}, "r2SCAN": {"vacuum_step_hafnia_less_silica_eV": -0.35, "slab_gap_eV": 3.114, "highest_filled_state_shares": {"O": 0.93, "Si": 0.0, "Hf": 0.02, "Ti": 0.05, "Sr": 0.0}, "lowest_empty_state_shares": {"O": 0.22, "Si": 0.0, "Hf": 0.05, "Ti": 0.73, "Sr": 0.0}, "threshold_shift_V": -1.594, "largest_force_left_eV_per_angstrom": 0.099, "dopants": {"Sr": {"effective_coordination_number": 5.2, "oxygen_bond_angstrom": 2.5, "share_of_its_oxygens_on_Si": 0.0, "share_of_its_oxygens_on_Hf": 0.7}, "Ti": {"effective_coordination_number": 4.32, "oxygen_bond_angstrom": 1.884, "share_of_its_oxygens_on_Si": 0.08, "share_of_its_oxygens_on_Hf": 0.75}}, "Si_O_Si_bridges": 47, "oxygens_on_one_Si": 2, "O_O_bonds": 0}, "structure_from_the_learned_potentials": {"cell_angstrom": [10.5, 10.5, 29.0], "elements": "O O O O O Si Si O Si Si Si Si O O O O O O Si O O O Si O Si Si O Si Si O O O O O O Si O O O O Si O O O O Si Si Si O O O Si Si Si O O O O O O O Si O O O Si O O Si Si O O Hf Hf O Hf Hf O Hf O O O O O Hf O O O O Hf O O Hf Hf Hf Hf Hf O Hf O O Hf Hf O O O O O O O O Hf O O Hf O Hf O O O O O Hf O O Hf O O O O O Hf O O O O Hf O Hf O O O Hf O O O O Ti Ti Sr O Ti O O O O Ti O O O O Ti O O Ti Sr", "tags": "1110001010101101001111000100110001011100111010110101001111011100011100002121211222111211111221211111222121112222222222212111111221222111211212221111111111111111111111", "positions_angstrom": [[7.41, 0.684, 9.819], [1.29, 7.906, 9.701], [2.319, 0.68, 16.277], [3.056, 2.138, 5.274], [9.836, 2.84, 7.567], [6.588, 8.017, 8.523], [9.344, 6.976, 12.141], [6.633, 6.939, 7.319], [2.809, 8.244, 9.299], [5.746, 5.693, 6.831], [5.545, 3.422, 11.332], [9.728, 3.36, 6.012], [9.426, 9.657, 10.331], [2.906, 2.018, 14.078], [7.892, 8.933, 8.369], [2.675, 0.311, 11.103], [4.562, 0.267, 6.441], [6.863, 2.815, 7.507], [6.369, 6.51, 11.458], [1.677, 2.568, 11.795], [6.613, 2.312, 11.896], [6.48, 7.324, 10.022], [1.737, 2.535, 6.108], [1.404, 1.349, 7.184], [3.181, 6.99, 6.687], [0.626, 6.429, 9.896], [0.522, 5.616, 8.516], [4.098, 9.515, 7.308], [9.427, 9.946, 11.908], [3.821, 9.295, 13.006], [2.936, 9.624, 8.459], [5.341, 8.984, 8.197], [10.031, 4.957, 6.137], [0.234, 0.417, 12.137], [1.696, 6.51, 6.286], [1.295, 1.173, 11.11], [3.754, 8.494, 10.581], [2.526, 7.026, 12.931], [3.284, 7.019, 8.321], [5.412, 4.876, 8.193], [3.919, 9.839, 11.485], [0.62, 1.503, 9.683], [6.12, 4.918, 11.228], [1.871, 3.975, 6.876], [4.187, 3.392, 12.191], [6.883, 3.196, 5.912], [1.523, 5.817, 12.594], [2.747, 3.113, 12.885], [3.531, 8.483, 6.185], [2.097, 4.518, 13.369], [0.426, 2.668, 5.152], [3.965, 7.675, 13.319], [5.512, 3.273, 8.307], [0.095, 1.511, 8.139], [9.679, 6.714, 10.561], [7.781, 6.596, 12.283], [1.524, 5.598, 10.97], [9.528, 8.521, 12.629], [6.562, 4.777, 5.782], [5.375, 0.044, 11.341], [7.966, 0.12, 12.327], [8.51, 10.19, 9.126], [9.449, 0.382, 8.041], [4.343, 6.039, 6.107], [8.344, 2.953, 5.304], [6.814, 0.802, 11.335], [5.307, 2.853, 9.832], [5.183, 7.066, 12.408], [0.892, 5.282, 6.977], [4.426, 1.811, 6.065], [4.299, 2.592, 7.488], [5.72, 2.302, 5.217], [7.351, 1.745, 23.418], [0.325, 2.745, 19.756], [2.098, 0.601, 23.838], [0.438, 7.931, 19.74], [3.85, 1.751, 23.418], [5.611, 9.374, 20.147], [10.283, 3.09, 16.422], [2.095, 5.855, 23.846], [0.348, 3.004, 21.839], [9.098, 8.294, 23.787], [5.7, 6.851, 19.804], [8.933, 1.536, 19.623], [3.812, 2.924, 19.704], [5.603, 0.601, 23.841], [4.338, 6.966, 17.693], [5.216, 9.811, 16.501], [4.149, 4.05, 17.889], [7.224, 2.663, 19.744], [9.114, 4.084, 20.23], [0.346, 5.53, 22.031], [3.846, 7.005, 23.415], [3.482, 2.47, 16.27], [9.099, 9.662, 22.309], [5.697, 5.433, 18.278], [7.414, 8.083, 19.703], [5.527, 4.186, 20.11], [9.182, 5.41, 18.576], [9.04, 6.854, 20.075], [9.096, 5.853, 23.848], [0.347, 1.748, 23.418], [5.599, 9.666, 22.312], [9.229, 4.871, 16.45], [5.598, 5.857, 23.845], [2.058, 9.418, 20.207], [7.418, 9.694, 18.37], [5.374, 2.561, 15.622], [7.35, 0.28, 22.02], [5.597, 3.043, 23.792], [9.099, 3.039, 23.801], [2.097, 9.668, 22.309], [2.095, 8.296, 23.781], [0.347, 8.256, 21.828], [7.349, 7.002, 23.418], [0.347, 0.283, 22.023], [9.098, 4.412, 22.326], [7.357, 3.002, 21.839], [5.594, 8.297, 23.787], [6.732, 1.731, 17.835], [3.849, 8.257, 21.829], [9.205, 9.387, 20.087], [2.066, 0.208, 18.468], [0.075, 6.809, 18.098], [0.715, 9.542, 14.707], [5.539, 0.142, 18.443], [7.059, 7.713, 15.202], [7.353, 8.252, 21.831], [3.847, 5.529, 22.032], [2.051, 1.58, 19.887], [3.851, 0.283, 22.025], [5.598, 4.417, 22.323], [2.1, 3.042, 23.793], [5.494, 1.584, 20.02], [0.445, 9.412, 18.256], [2.12, 4.044, 20.174], [0.346, 7.004, 23.415], [9.296, 10.01, 16.645], [3.88, 7.957, 19.757], [9.097, 0.596, 23.839], [0.243, 1.487, 17.95], [7.35, 5.529, 22.031], [2.095, 4.415, 22.322], [3.85, 3.005, 21.836], [6.436, 5.081, 16.259], [2.125, 8.186, 16.536], [4.238, 7.551, 14.88], [3.948, 8.374, 16.504], [7.863, 6.481, 16.02], [2.104, 5.648, 17.555], [3.802, 1.515, 18.071], [0.178, 8.652, 16.266], [0.203, 4.037, 18.263], [0.164, 1.829, 14.84], [3.713, 9.433, 18.361], [9.607, 7.415, 15.694], [9.252, 10.49, 18.44], [7.554, 6.761, 17.93], [10.459, 6.126, 12.983], [8.336, 2.444, 15.832], [1.819, 3.564, 16.217], [6.869, 3.158, 16.503], [2.222, 6.899, 19.717], [7.38, 4.113, 18.325], [1.429, 0.679, 14.658], [7.312, 10.128, 15.315]]}, "structure_after_r2SCAN": {"cell_angstrom": [10.5, 10.5, 29.0], "elements": "O O O O O Si Si O Si Si Si Si O O O O O O Si O O O Si O Si Si O Si Si O O O O O O Si O O O O Si O O O O Si Si Si O O O Si Si Si O O O O O O O Si O O O Si O O Si Si O O Hf Hf O Hf Hf O Hf O O O O O Hf O O O O Hf O O Hf Hf Hf Hf Hf O Hf O O Hf Hf O O O O O O O O Hf O O Hf O Hf O O O O O Hf O O Hf O O O O O Hf O O O O Hf O Hf O O O Hf O O O O Ti Ti Sr O Ti O O O O Ti O O O O Ti O O Ti Sr", "tags": "1110001010101101001111000100110001011100111010110101001111011100011100002121211222111211111221211111222121112222222222212111111221222111211212221111111111111111111111", "positions_angstrom": [[7.434, 0.68, 9.822], [1.312, 7.903, 9.716], [2.286, 0.775, 16.284], [3.056, 2.138, 5.274], [9.836, 2.84, 7.567], [6.588, 8.017, 8.523], [9.386, 6.981, 12.141], [6.633, 6.939, 7.319], [2.825, 8.247, 9.306], [5.746, 5.693, 6.831], [5.598, 3.429, 11.338], [9.728, 3.36, 6.012], [9.45, 9.649, 10.322], [2.924, 2.056, 14.084], [7.892, 8.933, 8.369], [2.712, 0.313, 11.07], [4.562, 0.267, 6.441], [6.863, 2.815, 7.507], [6.399, 6.524, 11.471], [1.738, 2.576, 11.771], [6.664, 2.314, 11.891], [6.49, 7.323, 10.02], [1.737, 2.535, 6.108], [1.404, 1.349, 7.184], [3.181, 6.99, 6.687], [0.648, 6.424, 9.9], [0.522, 5.616, 8.516], [4.098, 9.515, 7.308], [9.474, 9.948, 11.898], [3.85, 9.302, 12.991], [2.936, 9.624, 8.459], [5.341, 8.984, 8.197], [10.031, 4.957, 6.137], [0.268, 0.435, 12.106], [1.696, 6.51, 6.286], [1.338, 1.185, 11.093], [3.798, 8.501, 10.563], [2.556, 7.047, 12.909], [3.284, 7.019, 8.321], [5.412, 4.876, 8.193], [3.952, 9.844, 11.476], [0.642, 1.522, 9.672], [6.182, 4.924, 11.251], [1.871, 3.975, 6.876], [4.239, 3.384, 12.185], [6.883, 3.196, 5.912], [1.566, 5.826, 12.58], [2.795, 3.124, 12.873], [3.531, 8.483, 6.185], [2.157, 4.535, 13.344], [0.426, 2.668, 5.152], [3.991, 7.69, 13.33], [5.512, 3.273, 8.307], [0.095, 1.511, 8.139], [9.702, 6.698, 10.561], [7.813, 6.645, 12.283], [1.564, 5.595, 10.956], [9.617, 8.523, 12.605], [6.562, 4.777, 5.782], [5.414, 0.045, 11.346], [8.009, 0.112, 12.32], [8.523, 10.181, 9.13], [9.449, 0.382, 8.041], [4.343, 6.039, 6.107], [8.344, 2.953, 5.304], [6.854, 0.799, 11.34], [5.348, 2.866, 9.835], [5.213, 7.079, 12.419], [0.892, 5.282, 6.977], [4.426, 1.811, 6.065], [4.299, 2.592, 7.488], [5.72, 2.302, 5.217], [7.302, 1.799, 23.4], [0.284, 2.839, 19.731], [2.049, 0.656, 23.819], [0.393, 8.013, 19.72], [3.801, 1.806, 23.399], [5.556, 9.438, 20.127], [10.248, 3.174, 16.4], [2.046, 5.91, 23.827], [0.298, 3.059, 21.821], [9.049, 8.349, 23.768], [5.66, 6.922, 19.787], [8.872, 1.622, 19.581], [3.761, 2.994, 19.695], [5.554, 0.656, 23.822], [4.285, 7.044, 17.683], [5.16, 9.902, 16.482], [4.106, 4.125, 17.858], [7.17, 2.752, 19.726], [9.072, 4.158, 20.204], [0.296, 5.585, 22.012], [3.797, 7.06, 23.397], [3.469, 2.572, 16.279], [9.05, 9.717, 22.29], [5.644, 5.514, 18.26], [7.363, 8.16, 19.682], [5.476, 4.256, 20.082], [9.135, 5.5, 18.561], [8.989, 6.928, 20.058], [9.047, 5.908, 23.83], [0.298, 1.802, 23.4], [5.55, 9.72, 22.294], [9.173, 4.949, 16.411], [5.549, 5.912, 23.826], [2.006, 9.49, 20.183], [7.364, 9.792, 18.358], [5.35, 2.675, 15.599], [7.301, 0.334, 22.002], [5.548, 3.098, 23.774], [9.05, 3.094, 23.782], [2.048, 9.723, 22.291], [2.046, 8.351, 23.763], [0.298, 8.311, 21.81], [7.3, 7.056, 23.399], [0.298, 0.338, 22.004], [9.048, 4.466, 22.307], [7.308, 3.057, 21.821], [5.545, 8.352, 23.769], [6.656, 1.84, 17.82], [3.8, 8.312, 21.811], [9.163, 9.466, 20.061], [2.018, 0.286, 18.456], [0.023, 6.908, 18.067], [0.653, 9.66, 14.707], [5.483, 0.228, 18.447], [7.022, 7.808, 15.17], [7.304, 8.306, 21.812], [3.798, 5.584, 22.014], [1.998, 1.654, 19.869], [3.802, 0.338, 22.006], [5.549, 4.472, 22.304], [2.051, 3.097, 23.774], [5.453, 1.652, 20.019], [0.397, 9.5, 18.232], [2.074, 4.118, 20.143], [0.297, 7.058, 23.396], [9.252, 10.097, 16.628], [3.836, 8.028, 19.743], [9.048, 0.651, 23.82], [0.199, 1.581, 17.93], [7.301, 5.584, 22.013], [2.046, 4.47, 22.303], [3.801, 3.059, 21.817], [6.396, 5.183, 16.246], [2.085, 8.288, 16.505], [4.223, 7.582, 14.894], [3.907, 8.464, 16.506], [7.814, 6.578, 16.006], [2.054, 5.744, 17.515], [3.763, 1.591, 18.071], [0.125, 8.739, 16.255], [0.161, 4.14, 18.235], [0.157, 1.963, 14.792], [3.669, 9.509, 18.347], [9.563, 7.506, 15.65], [9.206, 10.578, 18.43], [7.51, 6.864, 17.912], [10.497, 6.114, 12.971], [8.311, 2.481, 15.851], [1.8, 3.645, 16.205], [6.851, 3.256, 16.49], [2.175, 6.982, 19.681], [7.337, 4.208, 18.308], [1.408, 0.78, 14.677], [7.262, 10.24, 15.333]]}, "run_times": ["melt and quench of 2 cells with the learned potential PET-MAD, 64 runs (166 atoms): 2,059 to 6,243 s each on 4 vCPUs (AMD EPYC, Intel Xeon).", "r²SCAN relaxation, 128 runs (166 atoms): 95 to 902 s each on 16 vCPUs (AMD EPYC, Intel Xeon).", "HSE06 single point, 4 runs (166 atoms): 474 to 616 s each on 16 vCPUs (AMD EPYC)."]}